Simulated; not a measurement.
{"property": "binding of a point defect to a dislocation", "host": "GaSb", "host_structure": "zinc-blende", "dislocation": "30° Shockley partial", "burgers_vector": "1/6⟨112⟩, 2.50 Å long", "line": "⟨110⟩", "glide_plane": "{111}", "core": "Sb core", "form": "glide set, with its core atoms paired along the line", "defect": "interstitial O", "series": ["Interstitials at the 30° Shockley partial (Sb core) in GaSb, by defect", "Interstitial O at the dislocations of GaSb, by dislocation"], "definition": "The defect's energy in the perfect crystal less that at its best place found at the core, each over the same cell without it, so that a positive value means attraction. The defect is defined by the atoms added and removed, and may take any shape. The main value has the Fermi level at the middle of each method's own gap, and on each side the charge that HSE06 makes stable there, among those found. The cores' own bands keep their filling.", "cell": "A periodic cell of 576 atoms, 17.3 Å long along the line, has two straight dislocations of opposite sign, joined by a ribbon of intrinsic stacking fault. Each lies 21 Å from the nearest other, and the cell was strained to cancel its mean stress, except along the line. The two cores are chemically unlike, and can carry opposite charges, which shifts each one's electrostatic potential. One dislocation takes the defect.", "method": "Plane-wave PAW DFT in our DFT code, at 0 K, with no vibrations or spin–orbit coupling. Every run has a cutoff of 330 eV (the middle of its fade, and below the program's default for many elements), with our DFT code's larger frozen core for Sb, and Gaussian smearing of 0.01 eV. r²SCAN relaxed the structures, at its own lattice. The values in HSE06 and a dielectric-dependent r²SCAN hybrid (6.4% exact exchange, which is 1/ε∞ in r²SCAN) are single points on those. Each supercell's energy follows our DFT code's search for lower electronic states, magnetic ones included. The reference is a perfect supercell of 576 atoms with the same length along the line. Forces are under 0.02 eV/Å, at the k-point (¼, ¼, ¼). Charged cells have Kumagai and Oba's correction, with r²SCAN's static permittivity (a mean of 16.8), and the two cells are aligned by the potential at the atoms farthest from the cores. A charge counts only where our own test finds its carriers bound to the defect, and not spread through the cell or along a core. A carrier that only a hybrid's own relaxation would trap is missed.", "search": "At the core the learned potential PET-MAD made 96 relaxations, from unlike hollows and other places and from random leaps. At each charge of the main search another learned potential relaxed 76 starts. In 88 more in all, the interstitial had changed places with a near atom. DFT relaxed 12 structures: the lowest of those, and at other charges its own lowest and some with a bond opened. The perfect crystal was searched likewise, with 5 in DFT.", "known_errors": "This kind of calculation missed its small check against measurements. In Si, r²SCAN binds neutral O 44% and neutral B 90% more strongly than measured, and neutral Au 53% more weakly, though measurements average over sites. A weaker check of sites, mostly against images of nitride alloys, passed with 9 of 10: in eight cases in GaN, AlN and diamond (four from one experiment) r²SCAN puts the solute on the observed side of the core, as its size alone would, and in GaN it picks the dislocation that gathers more Al, but not the one that gathers more Mg. Binding energies in other hosts, and the charge levels, are unchecked. In 15 repeats, a cell with 1.8 times the atoms changed r²SCAN's binding by 0.025 eV (3%) on average, and by up to 0.08 eV (20%) for a charged dopant in GaAs. In 5, a longer line changed it by 0.016 eV (1%) on average. In 29 random cases, two searches from different seeds, one twice as wide and neither with exchanges of atoms, gave main values within 0.05 eV in 25. For a vacancy and an interstitial in SiC they differed by 0.6 and 0.7 eV (19 and 66%). In 6 cases the energy at some charge differed by over 0.1 eV, so the other charges and the levels are less sure. On 67 bindings in 14 semiconductors, r²SCAN in VASP differed by 0.024 eV (2%) on average, and at most by 0.18 eV (43%), for Cu in InP. That leaves out five in which VASP ended in another spin state, and those in which it gave no value. In 58 tests of r²SCAN, PBEsol and RPBE on small cells, these settings gave forces within 0.5% of those at 600 eV with the default cores.", "doubts": ["Some of these results are doubtful; see the notes after them."], "charge": {"at_the_core": 0, "in_the_perfect_crystal": 0}, "binding_energy_eV": {"r²SCAN": 0.61, "HSE06": 0.61, "dielectric-dependent r²SCAN hybrid": 0.62}, "agreement": "All find attraction. They span 0.01 eV, or 2% of their mean size.", "by_charge": {"+2": {"r²SCAN at the core": "leaves holes in a band", "r²SCAN in the perfect crystal": "not calculated"}, "0": {"r²SCAN at the core": "1 Ga + 1 Sb at 1.83–1.95 Å, 0.0 μB", "r²SCAN in the perfect crystal": "1 Ga + 1 Sb at 1.81–1.93 Å, 0.0 μB", "binding_eV": {"r²SCAN": 0.61, "HSE06": 0.61}}, "−2": {"r²SCAN at the core": "2 Ga at 1.82 Å, 0.0 μB", "r²SCAN in the perfect crystal": "3 Ga at 1.96 Å, 0.0 μB, and metastable, as freeing carriers to a band gains 0.57 eV"}}, "charge_levels": {"about": "Transitions between the charges that count, in eV above the perfect crystal's valence edge, so with no shallow, hydrogen-like ones. HSE06 has only the charges that r²SCAN makes stable in or near its gap, at the core or in the crystal. The core's are given only within the window in which the clean core stays neutral, as judged by the clean array's bands and by opening a bond to trap two carriers.", "r²SCAN": {"crystal's_gap": 0.42, "in_the_perfect_crystal": "none found", "window": [0.09, 0.36], "at_the_core": {"0/−2": 0.31}, "binding_eV_with_the_Fermi_level_at_the_window's_ends": [0.61, 0.71]}, "HSE06": {"crystal's_gap": 0.78, "in_the_perfect_crystal": "none found", "window": [0.1, 0.65], "at_the_core": {"0/−2": 0.55}, "binding_eV_with_the_Fermi_level_at_the_window's_ends": [0.61, 0.81]}}, "by_place": {"about": "r²SCAN's binding at each unlike place that it relaxed, with the charge 0 there and in the perfect crystal. It leaves out 1 where the defect didn't hold that charge or the other dislocation changed, which may be lower.", "columns": ["x from the core's middle (Å)", "y", "the clean site's volume (% over the crystal's)", "nearest atoms", "binding (eV)"], "rows": [[0.8, 2.3, 3.4, "1 Ga + 1 Sb at 1.83–1.95 Å", 0.61], [0.9, 2.3, 5.0, "1 Ga + 1 Sb at 1.82–1.95 Å", 0.6], [-0.7, 2.4, 2.6, "1 Ga + 1 Sb at 1.82–1.95 Å", 0.51], [0.5, -0.2, 2.7, "1 Ga + 1 Sb at 1.83–1.93 Å", 0.47], [-2.5, 1.9, 2.4, "2 Ga + 1 Sb at 1.93–2.11 Å", 0.44]]}, "structures_in_r²SCAN": {"about": "Of the main states. Atoms are given in Å from the guest, with z along the line, and at the core y normal to {111}. The crystal's nearest neighbours are 2.66 Å apart. An interstitial's clean site is the six nearest atoms of the clean cell. A Löwdin charge depends on its basis, and suits only a comparison of the two places.", "clean_core": {"period_ang": 8.67, "in_8.67_ang_of_line": {"rings_of_3_4_5_or_7_atoms": {"5": 3}, "atoms_without_their_four_usual_neighbours": {"Sb bonded to 3 Ga and 1 Sb": 2}}, "shortest_and_longest_bonds_ang": {"Ga–Sb": [2.61, 2.76], "Sb–Sb": [2.93, 2.93]}, "least_and_greatest_bond_angle_deg": [92, 123]}, "at_the_core": {"ang_from_the_core's_middle": 2.5, "side": "away from the extra half-plane (stretched)", "clean_site's_Voronoi_volume_percent_over_the_crystal's": 3.4, "electron's_potential_energy_at_the_clean_site_over_the_far_atoms'_eV": -0.15, "nearest_atoms": "1 Ga + 1 Sb at 1.83–1.95 Å", "host_atoms_that_moved_over_0.3_bonds": 0, "Lowdin_charge_e": -0.78, "moment_added_to_the_cell_muB": 0.0, "atoms": ["O 0.00 0.00 0.00", "Ga -0.52 1.09 -1.37", "Sb 1.23 0.05 1.51", "Ga 1.50 -2.56 1.67", "Sb 0.99 0.21 -3.31", "Sb -3.06 0.27 -1.65", "Ga -0.36 1.07 3.32", "Ga 1.23 -2.37 -2.62", "Sb -0.94 -3.49 1.28", "Sb -0.36 3.76 -1.20", "Sb -1.03 -3.48 -1.64", "Sb -2.89 0.24 2.74", "Ga 3.64 1.16 1.20", "Sb 2.69 -3.31 -0.57", "Ga -4.21 1.16 0.59", "Ga -3.40 -2.36 -1.93", "Ga -3.21 -2.38 2.25"]}, "in_the_perfect_crystal": {"nearest_atoms": "1 Ga + 1 Sb at 1.81–1.93 Å", "host_atoms_that_moved_over_0.3_bonds": 0, "Lowdin_charge_e": -0.79, "moment_added_to_the_cell_muB": 0.0, "relaxation_volume_from_the_cell's_pressure_ang3": 14.4, "atoms": ["O 0.00 0.00 0.00", "Ga -0.87 -0.02 -1.58", "Sb 0.79 -1.21 1.28", "Sb -0.79 2.60 -1.47", "Ga -0.69 -0.23 3.22", "Ga 3.21 -0.23 0.97", "Sb -3.27 -1.09 -1.36", "Sb 0.55 -1.09 -3.52", "Sb -0.69 2.42 2.98", "Ga -1.95 3.32 0.80", "Ga 0.54 -3.81 0.84", "Sb 3.02 2.42 0.84", "Ga 1.76 3.32 -1.33", "Sb -3.19 -1.09 3.02", "Ga -4.44 -0.19 0.84", "Ga 3.05 -0.19 -3.46", "Sb 4.31 -1.09 -1.29"]}}, "notes_on_the_results": {"doubts": ["Our DFT code warned of gap_may_close in HSE06 and the dielectric-dependent r²SCAN hybrid."]}, "run_times": ["r²SCAN relaxation of the host alone in the dipole's cell, with a search for lower electronic states, in our DFT code (576 atoms): 65 s on one H100.", "a search of a defect's sites and shapes, with the learned potential PET-MAD, 2 runs (576 atoms): 301 to 539 s each on 16 vCPUs (AMD EPYC, Intel Xeon).", "r²SCAN relaxation of the defect in the dipole's cell, with a search for lower electronic states, in our DFT code, 12 runs (577 atoms): 65 to 78 s each on one H100.", "relaxations with a learned potential, and not DFT, 9 runs (577 atoms): 8 to 31 s each on one shared H100.", "r²SCAN relaxation of the host after the guest has left, in the dipole's cell, with a search for lower electronic states, in our DFT code (576 atoms): 82 s on one H100.", "HSE06 single point of the defect in the dipole's cell, with a search for lower electronic states, in our DFT code, 3 runs (577 atoms): 158 s each on one H100.", "HSE06 single point of the host alone in the dipole's cell, with a search for lower electronic states, in our DFT code (576 atoms): 136 s on one H100.", "r²SCAN relaxation of carriers that the clean core traps, in the dipole's cell, with a search for lower electronic states, in our DFT code, 2 runs (576 atoms): 65 to 72 s each on one H100.", "HSE06 single point of carriers that the clean core traps, in the dipole's cell, with a search for lower electronic states, in our DFT code (576 atoms): 144 s on one H100.", "dielectric-dependent r²SCAN hybrid single point of the defect in the dipole's cell, with a search for lower electronic states, in our DFT code (577 atoms): 179 s on one H100.", "dielectric-dependent r²SCAN hybrid single point of the host alone in the dipole's cell, with a search for lower electronic states, in our DFT code (576 atoms): 178 s on one H100.", "r²SCAN relaxation of the host alone in the perfect supercell, with a search for lower electronic states, in our DFT code (576 atoms): 57 s on one H100.", "r²SCAN relaxation of the defect in the perfect supercell, with a search for lower electronic states, in our DFT code, 5 runs (577 atoms): 60 to 82 s each on one H100.", "HSE06 single point of the defect in the perfect supercell, with a search for lower electronic states, in our DFT code, 2 runs (577 atoms): 162 to 163 s each on one H100.", "HSE06 single point of the host alone in the perfect supercell, with a search for lower electronic states, in our DFT code (576 atoms): 136 s on one H100.", "dielectric-dependent r²SCAN hybrid single point of the defect in the perfect supercell, with a search for lower electronic states, in our DFT code (577 atoms): 182 s on one H100.", "dielectric-dependent r²SCAN hybrid single point of the host alone in the perfect supercell, with a search for lower electronic states, in our DFT code (576 atoms): 161 s on one H100."]}